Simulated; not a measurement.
{"step": "SiBr* + H* → HBr* + Si*", "face": "TiSi(210)", "about": "Part of a network of reactions for the thermal atomic layer deposition of TiSi on itself. The slab was cut from the crystal at rev-vdW-DF2's lattice (a = 6.520, b = 3.632, c = 4.994 Å), and is 8.2 Å thick, with its lowest 56% of atoms held and Si outermost. In rev-vdW-DF2 it had the lowest surface energy of 38 endings of 9 low-index faces that aren't polar, each in its smallest cell, at chemical potentials midway between those of the film's equilibria with its two neighbouring solids. In rev-vdW-DF2's tests of this slab with Cl, CO and an adatom, a finer k-mesh than the energies' moved an energy of adsorption by up to 0.005 eV (0.3%), a wider cell (where the site was the same) by 0.006 eV (0.4%), and more held layers by 0.03 eV (1.6%), where the percentages are of those energies' mean size.", "method": "Plane-wave PAW DFT in our DFT code. rev-vdW-DF2 made the structures and vibrations, from starts that learned potentials proposed, and r²SCAN+rVV10, optB88-vdW and RPBE are single points on those structures. optB88-vdW is close kin to rev-vdW-DF2, so their agreement shows little, and RPBE has no dispersion, so it binds large fragments too weakly. A star marks what is adsorbed. Each fragment is alone in its cell on a clean face, where a film that grows is crowded and rough. Energies are electronic, with no zero-point energy unless they say so. The slab is Ti32Si32, with its lowest 36 atoms held, in a cell of 0.97 nm² by 27.5 Å, with a dipole correction. Its k-mesh is 2×2 shifted for structures and 3×3 shifted for energies, which are extrapolated from a Gaussian smearing of 0.2 eV. Each energy had a search for lower electronic states. rev-vdW-DF2's also tested for a magnet, and the other methods have spin only where it found one. Wavenumbers are with the slab held still, so by the reduced mass the stretch of a bond to one of its atoms is too low, by up to about half where that atom is much the lighter. Reactants and products are each at their lowest found, and apart, from runs that aren't among those timed here. Atoms count as bonded within 1.22 times the sum of their covalent radii plus 0.1 Å, and hollows of different stacking aren't told apart.", "search": "The learned potential PET-MAD began 36 scans and 80 guesses with the bonds half made, and refined the lowest. DFT tried 1 of the lowest paths, and a lower one may exist. Moves between sites and conformers are taken to be faster than the step. One calculator jumped between all these structures, which is the likely cause of any warning on its trajectory's energy.", "known_errors": ["Against 15 barriers of small molecules on Ru, Rh, Ir and NiAl, derived from measurements (three are those of functionals that match molecular beams, one of them RPBE), the mean absolute error was 0.41 eV (46% of the mean size) in rev-vdW-DF2, 0.50 (55%) in r²SCAN+rVV10, 0.35 (39%) in optB88-vdW and 0.16 (18%) in RPBE. On average rev-vdW-DF2 put the 7 from the gas 0.56 eV (77%) too low, the 5 splittings on the surface 0.29 eV (31%) too low and the 3 recombinations 0.28 eV (22%) too high. In rev-vdW-DF2, 29 differences between them of over 0.2 eV (0.87 on average) were 58% off, and 86% had the right sign. So rev-vdW-DF2 missed our pass mark (0.2 eV and 25%, with differences under 50% off and 85% right in sign). RPBE met it. Trends between faces are barely tested. No measured case had a halogen, a precursor or a large ligand, or was on Mo or a silicide.", "A random 162 steps were searched again on PET-MAD alone, about three times as hard and from another seed. In rev-vdW-DF2 its top was over 0.1 eV lower (about 14% of a typical barrier) in 24, and that much higher in 11. Only 10 of the lower ones were converged saddles that lead to the products, and those were at most 0.5 eV lower.", "As a test of the program alone, VASP made r²SCAN+rVV10 single points on the same structures for 1099 steps of smaller fragments without spin. Its barriers differed from our DFT code's by a mean 0.004 eV (0.6% of their mean size), and by at most 0.03."], "outcome": "On the lowest proposed path DFT couldn't converge this step's saddle, so the barrier is only an estimate, which may be too high or too low. The top is no stationary point: DFT relaxed it with its reacting coordinates held where PET-MAD's path was highest, and with springs on any other bond within the adsorbate that was about to part. ", "reaction_energy_eV": {"rev-vdW-DF2": 1.03, "r²SCAN+rVV10": 0.98, "optB88-vdW": 1.07, "RPBE": 0.86, "range": "0.21 eV, 21% of their mean size (0.09 eV without RPBE)", "signs": "agree"}, "in_rev-vdW-DF2": {"apart": {"SiBr*": "Si to 1 Si and 2 Ti; Br to 1 Ti", "H*": "H to 1 Si and 2 Ti", "HBr*": "Br to 1 Ti", "Si*": "Si to 2 Si and 3 Ti"}, "at_the_top": {"bonds_to_the_slab_Å": {"Si1–Si(s)": [2.51, 2.61], "Si1–Ti(s)": [2.52, 2.53], "Br2–Ti(s)": [2.82]}, "own_bonds_Å": {"Br2–H3": 1.52}, "bader_charge_e": -0.55, "bader_charges_e": {"Si1": -0.31, "Br2": -0.29, "H3": 0.06}, "work_function_eV": {"clean": 4.59, "with_it": 4.8}, "d_band_centre_of_the_bonded_atoms_when_clean_eV": 1.03, "largest_move_of_a_slab_atom_Å": 0.2, "wavenumbers_cm-1": "199i 40 49 88 151 211 262 281 1543", "structure_Å": "Si1 0.00 0.00 1.22; Br2 0.91 -3.93 2.55; H3 0.03 -4.64 1.54; Si(s) -0.85 -1.54 -0.70; Ti(s) 1.47 -0.38 -0.80; Ti(s) -1.55 1.06 -0.46; Si(s) 0.77 2.03 -0.03; Ti(s) 0.81 -3.43 -0.22"}}, "run_times": ["a search for a fragment's poses with the learned potential PET-MAD (66 atoms): 110 s on 16 vCPUs (AMD EPYC).", "a search for a step's saddles with the learned potential PET-MAD (67 atoms): 982 s on 16 vCPUs (AMD EPYC).", "rev-vdW-DF2 search for a saddle and its ends in our DFT code, with the learned potential PET-MAD choosing the steps (67 atoms): 151 s on 16 vCPUs (AMD EPYC).", "rev-vdW-DF2 relaxation of a slab in our DFT code (64 atoms): 52 s on 16 vCPUs (Intel Xeon).", "rev-vdW-DF2 single point on a slab in our DFT code, with a search for lower electronic states, 3 runs (64 to 67 atoms): 33 to 317 s each on 16 vCPUs (AMD EPYC, Intel Xeon).", "r²SCAN+rVV10 single point on a slab in our DFT code, with a search for lower electronic states, 2 runs (64 to 67 atoms): 78 to 89 s each on 16 vCPUs (AMD EPYC).", "optB88-vdW single point on a slab in our DFT code, with a search for lower electronic states, 2 runs (64 to 67 atoms): 43 to 192 s each on 16 vCPUs (Intel Xeon).", "RPBE single point on a slab in our DFT code, with a search for lower electronic states, 2 runs (64 to 67 atoms): 25 to 33 s each on 16 vCPUs (AMD EPYC).", "rev-vdW-DF2 force constants of an adsorbate by finite differences in our DFT code (67 atoms): 173 s on 16 vCPUs (AMD EPYC)."]}